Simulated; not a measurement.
{"material": "amorphous SiO₂/largely crystalline HfO₂ with an oxide layer of 50% La and 50% Sc", "family": "dipole layers between amorphous silica and largely crystalline hafnia", "design": {"dopant": "La", "codopant": "Sc", "share": 50}, "added_cations_1e14_per_cm2": {"La": 3.63, "Sc": 3.63}, "method": "Learned potentials made this structure. NEP89 quenched the two films, and PET-MAD relaxed them, and then, with every mass set to 25 u, melted the middle of the stack at 5000 K, held it at 3200 K for 4.5 ps, cooled it to 1400 K in 9 ps and then to 100 K, and relaxed it. r²SCAN at 500 eV (PAW, Γ point, dipole correction) then relaxed it for up to 12 steps, towards 0.12 eV/Å. Atoms tagged 0 stayed where the potentials put them, and those tagged 2 moved as one body. The undoped stacks' and crystalline oxides' values were calculated beforehand in the DFT code, with the same PAW files. A threshold shift is the vacuum step of a blank, which is the same stack with a layer of HfO₂, less this stack's.", "check_against_measurements": "This method missed its check: for six elements, differences between mean shifts were 0.32 V off, where 0.25 was allowed and predicting no change gives 0.44. That supports a large change's direction, and not its size. The other quantities are unchecked. Measured with Sc alone, in other stacks: −0.05 V for a whole film of its oxide, with fixed charge taken out (Adachi et al., ECS Transactions 11(4), 157, 2007).", "limits": "There is no silicon channel, gate metal or fixed charge, and the layer was put at the interface by hand. The potentials have no explicit long-range electrostatics. PET-MAD's energies favour large dipoles more than r²SCAN's do, so it probably exaggerates differences between layers. The slab's free faces can set its gap. The melt's height is fixed by an assumed volume for each oxide, which the added thickness mostly repeats.", "note": "This is one small glass. Its step scatters from glass to glass by 0.6 to 1.2 V, depending on the layer, so only the mean of many is a prediction. A state's shares are as the DFT code divides it among the atoms, and another division would give other shares.", "zero_of_the_shifts": "The blank only adds HfO₂ to HfO₂, which should shift nothing, yet its vacuum step lies 0.26 ± 0.05 V from that of the stack with no layer, for an unknown cause. So the zero of these shifts is unsure by about that much, and those from the blank were mostly more negative than the measured ones.", "threshold_shift_of_all_cells_V": {"mean": -0.437, "standard_error": 0.065, "cells": 128, "mean_from_the_stack_with_no_layer": -0.172}, "r2SCAN": {"vacuum_step_hafnia_less_silica_eV": -2.075, "slab_gap_eV": 3.405, "highest_filled_state_shares": {"Si": 0.03, "O": 0.95, "Hf": 0.0, "Sc": 0.02, "La": 0.0}, "lowest_empty_state_shares": {"Si": 0.0, "O": 0.32, "Hf": 0.2, "Sc": 0.0, "La": 0.48}, "threshold_shift_V": 0.595, "largest_force_left_eV_per_angstrom": 0.114, "dopants": {"La": {"effective_coordination_number": 5.64, "oxygen_bond_angstrom": 2.441, "share_of_its_oxygens_on_Si": 0.41, "share_of_its_oxygens_on_Hf": 0.64}, "Sc": {"effective_coordination_number": 4.64, "oxygen_bond_angstrom": 2.068, "share_of_its_oxygens_on_Si": 0.61, "share_of_its_oxygens_on_Hf": 0.67}}, "Si_O_Si_bridges": 39, "oxygens_on_one_Si": 18, "O_O_bonds": 0}, "structure_from_the_learned_potentials": {"cell_angstrom": [10.5, 10.5, 29.0], "elements": "Si O Si O O O O O O Si O O Si O O O Si O O O Si O O O Si O O O O O Si O Si Si Si Si Si Si O O O O O Si Si O O O Si O O Si O Si Si O O Si O Si O O O O Si O O O O O Si O O Hf O O O O O O O O Hf Hf O Hf O O Hf O O O O O O O O O Hf Hf Hf Hf Hf Hf Hf O Hf O O O O O Hf Hf Hf Hf O O O Hf O O O Hf O O O Hf O O O O O Hf Hf O O O O Hf O Hf O O O Sc O O O La Sc O O La O Sc La O O Sc La O O O", "tags": "00101001100001000111111100000101000011100011011011010110011001000110111021122122111211212121211222121211122111121121221122221122221212211212122111111111111111111111", "positions_angstrom": [[4.132, 8.754, 5.83], [2.688, 8.373, 5.128], [2.369, 2.304, 16.681], [7.721, 10.191, 6.191], [9.303, 6.753, 14.352], [3.812, 10.216, 6.438], [1.936, 1.716, 5.948], [5.306, 2.106, 10.085], [7.802, 8.396, 13.146], [5.612, 3.394, 6.542], [0.353, 2.418, 8.038], [10.269, 0.332, 6.544], [8.254, 7.881, 8.365], [9.407, 2.68, 10.223], [8.756, 3.938, 7.8], [3.432, 5.638, 8.248], [9.342, 2.672, 8.632], [4.098, 10.33, 10.067], [0.136, 9.146, 13.145], [6.004, 2.968, 12.99], [3.49, 9.078, 10.822], [4.693, 4.528, 10.606], [8.217, 1.586, 12.294], [1.352, 6.18, 9.688], [0.407, 1.832, 6.5], [3.043, 1.366, 8.218], [9.001, 9.326, 8.348], [4.945, 4.82, 6.118], [0.233, 7.231, 5.45], [10.322, 8.095, 10.717], [9.237, 6.753, 5.888], [3.398, 7.841, 9.806], [8.638, 3.799, 6.174], [2.546, 6.866, 8.873], [3.883, 5.871, 6.693], [1.753, 7.31, 5.975], [0.319, 6.538, 10.847], [7.495, 2.575, 13.397], [2.954, 2.083, 10.944], [9.83, 2.774, 5.673], [2.514, 5.866, 5.798], [5.71, 3.415, 8.146], [0.24, 2.422, 12.484], [0.324, 9.403, 11.545], [7.04, 8.724, 5.972], [1.979, 9.366, 11.437], [1.01, 6.319, 12.283], [8.46, 1.379, 8.154], [5.733, 3.691, 9.728], [10.125, 0.24, 11.039], [4.424, 7.41, 6.718], [7.972, 5.735, 10.617], [5.634, 8.903, 5.168], [7.887, 6.784, 13.549], [9.659, 1.738, 11.534], [9.16, 6.843, 7.511], [8.917, 5.226, 5.46], [3.787, 1.414, 9.758], [7.802, 7.116, 9.741], [3.354, 1.25, 6.649], [6.888, 8.104, 7.494], [9.587, 5.488, 10.704], [7.098, 3.296, 5.877], [4.581, 2.198, 6.138], [8.854, 0.055, 7.304], [5.928, 0.713, 16.755], [7.406, 1.599, 14.792], [1.863, 7.658, 7.595], [7.189, 4.433, 10.055], [4.298, 8.576, 12.148], [6.63, 0.309, 15.353], [8.114, 7.74, 5.225], [9.072, 1.492, 23.818], [4.006, 9.877, 16.06], [7.696, 5.026, 20.167], [6.262, 1.49, 23.868], [9.072, 4.994, 23.815], [7.654, 8.326, 20.07], [1.332, 3.241, 22.056], [3.828, 8.49, 23.819], [8.249, 10.358, 18.159], [3.7, 6.495, 17.329], [0.892, 9.94, 16.945], [10.367, 10.239, 23.444], [1.148, 6.594, 18.386], [7.599, 3.185, 19.304], [3.823, 1.497, 23.814], [7.379, 3.196, 17.331], [7.7, 1.491, 22.345], [2.868, 1.506, 20.155], [3.864, 6.74, 21.859], [4.862, 5.322, 19.597], [9.078, 8.492, 23.818], [1.144, 1.448, 17.268], [4.921, 8.032, 19.531], [3.82, 4.994, 23.819], [6.262, 4.99, 23.869], [3.857, 3.248, 21.859], [9.315, 8.972, 14.696], [5.117, 6.741, 23.445], [5.458, 6.663, 16.339], [2.451, 4.992, 22.343], [3.75, 3.405, 19.743], [0.407, 6.301, 16.548], [6.417, 6.587, 19.737], [6.583, 3.241, 22.055], [10.369, 6.741, 23.44], [3.213, 3.214, 17.771], [7.648, 1.438, 20.31], [0.245, 9.719, 18.948], [9.469, 2.369, 18.785], [9.109, 3.24, 21.861], [3.292, 6.662, 19.255], [3.554, 10.122, 19.724], [7.699, 4.991, 22.344], [6.543, 9.384, 18.477], [9.112, 10.24, 21.861], [1.013, 4.992, 23.866], [10.234, 8.205, 16.406], [9.326, 0.583, 19.561], [1.012, 1.49, 23.872], [6.269, 8.492, 23.87], [6.586, 10.24, 22.052], [5.112, 3.241, 23.442], [2.151, 9.43, 15.402], [4.312, 7.884, 14.877], [6.588, 6.742, 22.058], [5.12, 10.239, 23.443], [1.336, 10.242, 22.056], [3.862, 10.238, 21.862], [6.836, 6.782, 17.825], [9.112, 6.742, 21.858], [2.48, 4.965, 20.196], [2.455, 8.492, 22.345], [2.448, 1.492, 22.345], [3.599, 1.472, 16.013], [5.09, 4.597, 16.012], [1.338, 6.743, 22.05], [10.068, 0.142, 15.584], [10.363, 3.24, 23.445], [2.905, 9.872, 17.816], [7.704, 8.491, 22.346], [1.019, 8.49, 23.868], [2.372, 8.377, 20.219], [6.558, 6.697, 14.503], [4.19, 3.291, 12.044], [5.362, 0.127, 19.33], [3.091, 4.351, 13.358], [5.4, 8.715, 16.955], [10.447, 7.655, 19.939], [3.219, 4.668, 15.221], [1.732, 6.095, 15.122], [7.564, 9.517, 15.481], [2.306, 7.851, 13.593], [9.891, 4.72, 16.479], [5.424, 2.789, 17.016], [9.372, 2.518, 16.28], [5.564, 2.877, 19.057], [8.606, 3.616, 13.977], [5.739, 8.512, 13.555], [0.361, 4.356, 13.489], [5.37, 10.323, 14.409], [7.589, 5.955, 12.19], [1.729, 3.336, 15.606]]}, "structure_after_r2SCAN": {"cell_angstrom": [10.5, 10.5, 29.0], "elements": "Si O Si O O O O O O Si O O Si O O O Si O O O Si O O O Si O O O O O Si O Si Si Si Si Si Si O O O O O Si Si O O O Si O O Si O Si Si O O Si O Si O O O O Si O O O O O Si O O Hf O O O O O O O O Hf Hf O Hf O O Hf O O O O O O O O O Hf Hf Hf Hf Hf Hf Hf O Hf O O O O O Hf Hf Hf Hf O O O Hf O O O Hf O O O Hf O O O O O Hf Hf O O O O Hf O Hf O O O Sc O O O La Sc O O La O Sc La O O Sc La O O O", "tags": "00101001100001000111111100000101000011100011011011010110011001000110111021122122111211212121211222121211122111121121221122221122221212211212122111111111111111111111", "positions_angstrom": [[4.132, 8.754, 5.83], [2.688, 8.373, 5.128], [1.765, 2.287, 16.54], [7.721, 10.191, 6.191], [8.9, 6.788, 14.418], [3.812, 10.216, 6.438], [1.936, 1.716, 5.948], [5.168, 2.145, 10.098], [7.463, 8.322, 12.99], [5.612, 3.394, 6.542], [0.353, 2.418, 8.038], [10.269, 0.332, 6.544], [8.254, 7.881, 8.365], [9.359, 2.665, 10.231], [8.756, 3.938, 7.8], [3.432, 5.638, 8.248], [9.342, 2.672, 8.632], [3.856, 10.441, 10.221], [-0.247, 9.077, 13.018], [5.851, 3.142, 12.834], [3.252, 9.123, 10.843], [4.604, 4.603, 10.564], [7.958, 1.572, 12.189], [1.342, 6.144, 9.658], [0.407, 1.832, 6.5], [3.043, 1.366, 8.218], [9.001, 9.326, 8.348], [4.945, 4.82, 6.118], [0.233, 7.231, 5.45], [10.15, 8.001, 10.571], [9.237, 6.753, 5.888], [3.32, 7.918, 9.782], [8.638, 3.799, 6.174], [2.546, 6.866, 8.873], [3.883, 5.871, 6.693], [1.753, 7.31, 5.975], [0.204, 6.473, 10.725], [7.284, 2.615, 13.277], [2.786, 2.301, 10.887], [9.83, 2.774, 5.673], [2.514, 5.866, 5.798], [5.71, 3.415, 8.146], [0.058, 2.048, 12.482], [0.04, 9.323, 11.432], [7.04, 8.724, 5.972], [1.693, 9.344, 11.375], [0.817, 6.259, 12.191], [8.46, 1.379, 8.154], [5.637, 3.704, 9.725], [9.774, 0.107, 10.875], [4.424, 7.41, 6.718], [7.885, 5.696, 10.56], [5.634, 8.903, 5.168], [7.557, 6.75, 13.481], [9.428, 1.593, 11.463], [9.16, 6.843, 7.511], [8.917, 5.226, 5.46], [3.648, 1.505, 9.789], [7.728, 7.085, 9.706], [3.354, 1.25, 6.649], [6.888, 8.104, 7.494], [9.496, 5.403, 10.568], [7.098, 3.296, 5.877], [4.581, 2.198, 6.138], [8.854, 0.055, 7.304], [5.391, 0.794, 16.553], [6.976, 1.675, 14.655], [1.863, 7.658, 7.595], [7.107, 4.384, 10.047], [3.994, 8.58, 12.174], [6.095, 0.424, 15.156], [8.114, 7.74, 5.225], [8.39, 1.34, 23.672], [3.497, 9.908, 15.936], [6.974, 4.89, 20.05], [5.581, 1.337, 23.722], [8.391, 4.842, 23.67], [6.969, 8.176, 20.013], [0.651, 3.089, 21.91], [3.146, 8.338, 23.673], [7.631, 10.156, 18.041], [3.152, 6.392, 17.058], [0.367, 9.929, 16.84], [9.685, 10.087, 23.299], [0.578, 6.653, 18.072], [6.965, 3.04, 19.218], [3.141, 1.345, 23.668], [6.798, 3.162, 17.266], [7.018, 1.339, 22.199], [2.225, 1.381, 20.0], [3.182, 6.588, 21.713], [4.16, 5.203, 19.384], [8.396, 8.34, 23.673], [0.584, 1.442, 17.209], [4.209, 7.9, 19.381], [3.138, 4.842, 23.674], [5.58, 4.838, 23.723], [3.176, 3.096, 21.713], [8.867, 9.077, 14.544], [4.435, 6.589, 23.299], [4.998, 6.65, 16.177], [1.769, 4.84, 22.197], [3.078, 3.283, 19.589], [-0.36, 6.345, 16.227], [5.691, 6.445, 19.651], [5.901, 3.089, 21.91], [9.688, 6.589, 23.294], [2.623, 3.286, 17.553], [6.977, 1.262, 20.168], [-0.334, 9.661, 18.832], [8.834, 2.222, 18.703], [8.427, 3.088, 21.716], [2.596, 6.546, 18.987], [2.932, 9.982, 19.588], [7.018, 4.839, 22.199], [5.948, 9.202, 18.428], [8.43, 10.087, 21.715], [0.331, 4.84, 23.72], [9.624, 8.327, 16.326], [8.681, 0.435, 19.439], [0.33, 1.338, 23.726], [5.587, 8.34, 23.724], [5.904, 10.088, 21.907], [4.43, 3.089, 23.297], [1.653, 9.387, 15.297], [3.947, 7.87, 14.767], [5.906, 6.59, 21.912], [4.438, 10.087, 23.297], [0.654, 10.089, 21.911], [3.18, 10.086, 21.716], [6.234, 6.816, 17.782], [8.43, 6.59, 21.713], [1.797, 4.855, 20.021], [1.773, 8.34, 22.199], [1.767, 1.34, 22.2], [2.988, 1.456, 15.888], [4.64, 4.608, 15.915], [0.657, 6.591, 21.905], [9.576, 0.209, 15.44], [9.681, 3.088, 23.299], [2.342, 9.828, 17.675], [7.022, 8.339, 22.2], [0.337, 8.338, 23.722], [1.704, 8.222, 20.068], [6.212, 6.669, 14.414], [4.009, 3.466, 12.051], [4.723, -0.013, 19.171], [2.795, 4.323, 13.503], [4.884, 8.727, 16.817], [9.815, 7.504, 19.697], [2.66, 4.734, 15.444], [1.15, 6.043, 15.012], [6.988, 9.582, 15.114], [1.958, 7.81, 13.531], [9.174, 4.818, 16.736], [4.885, 2.802, 16.9], [8.897, 2.635, 16.208], [4.914, 2.778, 18.956], [8.463, 3.564, 13.88], [5.447, 8.593, 13.553], [0.353, 4.099, 13.17], [4.806, 10.436, 14.251], [7.508, 5.862, 12.144], [1.074, 3.329, 15.5]]}, "run_times": ["melt and quench of 2 cells with the learned potential PET-MAD, 64 runs (164 atoms): 2,180 to 5,998 s each on 4 vCPUs (AMD EPYC, Intel Xeon).", "r²SCAN relaxation, 128 runs (164 atoms): 141 to 934 s each on 16 vCPUs (AMD EPYC, Intel Xeon).", "HSE06 single point, 4 runs (164 atoms): 595 to 769 s each on 16 vCPUs (AMD EPYC, Intel Xeon)."]}